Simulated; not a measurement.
{"formula": "ZnCoF4", "space_group": "C2/c", "property": "refractive index and optical absorption", "method": {"name": "r²SCAN+U by independent particles, moved to HSE06's gap, without excitons, local fields, phonons or spin–orbit coupling", "program": "dft", "known_error": "We have no test on magnets, and in our tests on 54 other crystals with direct gaps over 1.2 eV, it missed the refractive index measured below the gap by 3% on average."}, "notes": ["In a magnet one shift for all transitions is crude, and those within an ion's own shell, which colour many such crystals, are missing.", "The onsets share the error of HSE06's gap. In our tests on 44 magnetic insulators of 3d metals, HSE06 missed the measured gap, mostly an edge of absorption, by 0.7 eV on average, and was usually too wide.", "The remaining notes are on the crystal's structure and ground state.", "In our tests on five chlorides and bromides, the gap in r²SCAN with a U was up to 1.5 eV too narrow. We have tested no fluoride, whose gap may be several eV too narrow.", "r²SCAN+U can choose the wrong magnetic order, or give one to a crystal that really has none."], "caution": "The crystal's structure or ground state is in some doubt; see the notes after the results.", "structure": {"cell": {"a": 10.962, "b": 5.178, "c": 5.006, "beta": 112.91}, "sites": [["Zn", "4e", 0, 0.2149, 0.25], ["Co", "4c", 0.25, 0.25, 0], ["F", "8f", 0.1134, 0.0735, 0.6562], ["F", "8f", 0.1383, 0.4285, 0.2032]], "relaxed_in": "r²SCAN+U (U = 2.3 eV on Co)", "starting_structure": "a calculated one from the Alexandria database"}, "values": {"refractive_index_at_long_wavelengths": 1.57, "electronic_permittivity": 2.47, "refractive_index_at_589_nm": 1.59, "refractive_index_at_589_nm_by_polarisation": {"along b": 1.58, "along c": 1.59, "perpendicular to the bc plane": 1.59}, "birefringence_at_long_wavelengths": 0.013, "birefringence_at_589_nm": 0.013, "abbe_number": 65, "onset_of_direct_absorption_at_1_per_μm_eV": 6.05, "onset_above_band_gap_eV": 1.12, "onset_of_direct_absorption_at_10_per_μm_eV": 6.85, "direct_absorption_at_589_nm_per_μm": 0, "efficiency_of_an_ideal_solar_cell_0.5_μm_thick_by_direct_absorption_percent": 0.0}, "ground_state": {"method": "r²SCAN+U", "program": "dft", "energy_above_hull_meV_per_atom": 68, "magnetic_order": "antiferromagnetic"}, "notes_on_the_results": {"notes": ["Every transition is moved up by 0.98 eV, which makes the least direct gap 4.97 eV, as in HSE06. The band gap in HSE06 is 4.92 eV, and without phonons nothing is absorbed between the two.", "The transition across r²SCAN+U's least direct gap is forbidden or nearly so: its Kane energy 2|p|²/m is under 0.01 eV. The first transition at that point whose mean Kane energy is 1 eV or more lies 1.77 eV higher.", "Direct absorption that is under 1 per μm, but can still matter in a thick piece, begins at the least direct gap of 4.97 eV.", "Some polarisation reaches 1 per μm at 5.93 eV, and at 6.08 eV all of them do, a spread of 0.15 eV. The first polarisation lies along b and the last at 15° from a, 90° apart.", "Up to 12 eV, the mean ε₂, smoothed by 0.1 eV, has a peak of 1.5 at 8.7 eV.", "The remaining notes are on the crystal's structure and ground state.", "The crystal's relaxation moved far from the starting structure.", "Another structure of this formula, one from Alexandria in space group P2_1/c, lies 68 meV per atom below the crystal."]}, "run_times": {"this_property": ["HSE06 single point with band energies (24 atoms, 24 k-points, bands at 4 k-points, spin-polarised): 79 s on 16 vCPUs (Intel Xeon).", "r²SCAN+U single point with independent-particle optics (24 atoms, 150 k-points, 75-point k-mesh for the optics, 196 bands, k·p interpolation between the k-points, spin-polarised): 74 s on 16 vCPUs (Intel Xeon).", "r²SCAN+U single point with independent-particle optics (24 atoms, 150 k-points, 1 k-point for the optics, 58 empty bands, spin-polarised): 1.9 min on 16 vCPUs (Intel Xeon).", "Together these used 72 vCPU-minutes."]}}